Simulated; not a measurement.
{"formula": "Gd3ScO", "space_group": "Pm-3m", "property": "Mössbauer parameters", "of": {"nucleus": "155Gd"}, "method": {"name": "r²SCAN", "program": "dft", "known_error": "In our tests its isomer shifts missed 17 measured ones by 0.02 mm/s on average, of a range of 0.7."}, "notes": ["The parameters are for atoms at rest. Velocities are for the γ ray of 86.5 keV. The coupling is eQVzz, for the ground level's tabulated quadrupole moment Q of +1270 mb (Stone, IAEA, INDC(NDS)-0833, 2021).", "The isomer shift is against a source in SmPd₃, from the density at the nucleus by a straight line that is fitted to the measured shifts of 17 sites. Thirteen of those sites are in closely related silicides, and none is in an oxide. In our tests on three metals, Vzz was 0.4 to 1.6 times the measured one.", "Spin–orbit coupling is left out, which can move the gradients at and beside Gd. In our tests it moved some heavy elements' by next to nothing, and Bi's in Bi₂Se₃ by over half.", "The gradients are those of the magnetic state, whose order, uneven filling of the orbitals or slight distortion can give a site a gradient or an asymmetry that the structure's symmetry forbids.", "A range runs over a site's atoms, which the magnetic state makes differ.", "The remaining notes are on the crystal's structure and ground state.", "r²SCAN can give a metal moments that are too large, or that the real one lacks, and can choose the wrong order."], "caution": "The crystal's structure or ground state is in some doubt; see the notes after the results.", "structure": {"cell": {"a": 4.921}, "sites": [["Gd", "3c", 0, 0.5, 0.5], ["Sc", "1a", 0, 0, 0], ["O", "1b", 0.5, 0.5, 0.5]], "relaxed_in": "r²SCAN", "starting_structure": "a calculated one from the Alexandria database"}, "values": {"sites": {"Gd": {"isomer_shift_mm_per_s": 0.21, "quadrupole_coupling_mm_per_s": {"from": -6.12, "to": -3.99}, "Vzz_1e21_V_per_m2": {"from": -13.9, "to": -9.1}, "asymmetry": {"from": 0.0, "to": 0.59}, "Vzz_axis": "along ⟨100⟩ (towards a neighbouring O)"}}}, "ground_state": {"method": "r²SCAN", "program": "dft", "energy_above_hull_meV_per_atom": 116, "magnetic_order": "antiferromagnetic"}, "notes_on_the_results": {"notes": ["No hyperfine field is given, since in our tests at Eu and Gd its contact part was 3 to 8 times the whole measured field.", "The remaining notes are on the crystal's structure and ground state.", "In its magnetic order, a distortion strains the crystal by up to 0.6% and shifts atoms by up to 0.06 Å, which is averaged out in the structure that is given."]}, "run_times": {"this_property": ["r²SCAN single point with electric field gradients, 2 runs (10 atoms, spin-polarised): 98 s (810 k-points) and 3.8 min (1,690 k-points) on 16 vCPUs (AMD EPYC)."]}}